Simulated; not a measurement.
{"formula": "GaAl3N4", "space_group": "Cm", "property": "orbital make-up of the electronic states", "method": {"name": "r²SCAN, with Löwdin's projections of the states", "program": "our DFT code", "known_error": "In our tests on 61 crystals, our DFT code and VASP agreed within 0.05 eV on a centre and 1 point on a share nine times in ten, but another choice of orbitals often changes a share by 10 to 60% of itself, and typically moves a centre by 0.1 eV, or by 0.3 for an early metal's d and 0.7 for a metal's p."}, "notes": ["Our DFT code projects the states on free atoms' orbitals, made orthogonal by Löwdin's method, and our own script averages over energy, so counts and shares are approximate.", "A shell's centre is the mean energy of the middle 80% of its filled states, over all its element's atoms, and its marks are the means around their 10% and 90% points. Its count includes its share of the bonds, so a formally empty shell has one too.", "What a shell has below the lowest energy that is counted, as in the 2s bands of N, O and F, is left out, so its count can be short.", "Energies are from the valence-band top, and states are counted down to −12 eV, or −17 for Ga 4s. A shell may have gaps between its marks, so its centre is a mean and needn't be a level. Weight in a distant band can pull a mark far out, and the centre too.", "The shares of the highest filled and the lowest empty state are means over any states that are degenerate with them. Those within 0.3 eV can differ, since a flatter band nearby can outweigh that state.", "The remaining notes are on the crystal's structure and ground state.", "The gap in r²SCAN is typically 20 to 30% too narrow, by our tests."], "caution": "Some of these results are doubtful; see the notes after them.", "values": {"filled_shells": {"Ga 4s": {"electrons_per_atom": 0.7, "centre_eV": -6.96, "lower_mark_eV": -15.1, "upper_mark_eV": -2.9}, "Ga 4p": {"electrons_per_atom": 0.9, "centre_eV": -2.91, "lower_mark_eV": -5.4, "upper_mark_eV": -0.9}, "Al 3p": {"electrons_per_atom": 0.8, "centre_eV": -3.06, "lower_mark_eV": -5.4, "upper_mark_eV": -1.1}, "N 2p": {"electrons_per_atom": 4.5, "centre_eV": -2.43, "lower_mark_eV": -5.2, "upper_mark_eV": -0.7}}, "shares_within_0.3_eV_of_the_valence_band_top_percent": {"N 2p": 93, "Ga 4p": 2, "Al 3p": 1, "the rest": 3}, "shares_within_0.3_eV_of_the_conduction_band_bottom_percent": {"Ga 4s": 20, "N 2p": 5, "Al 3p": 4, "Ga 4p": 1, "the rest": 70}, "shares_of_the_highest_filled_state_percent": {"N 2p": 95, "Ga 4p": 2, "the rest": 3}, "shares_of_the_lowest_empty_state_percent": {"Ga 4s": 21, "N 2p": 2, "Al 3p": 1, "the rest": 76}}, "structure": {"cell": {"a": 11.437, "b": 3.125, "c": 5.41, "beta": 118.23}, "sites": [["Ga", "2a", 0, 0, 0], ["Al", "2a", 0.2479, 0, 0.5825], ["Al", "2a", 0.4992, 0, 0.4999], ["Al", "2a", 0.7503, 0, 0.0836], ["N", "2a", 0.1937, 0, 0.1936], ["N", "2a", 0.4357, 0, 0.7633], ["N", "2a", 0.6886, 0, 0.6899], ["N", "2a", 0.9389, 0, 0.2791]], "relaxed_in": "r²SCAN", "starting_structure": "an ordered model of a disordered alloy, made by putting other elements into a structure from the Materials Project or the Crystallography Open Database and relaxing it with the learned potential PET-OMat"}, "ground_state": {"method": "r²SCAN", "program": "our DFT code", "energy_above_hull_meV_per_atom": 5, "magnetic_order": "none"}, "notes_on_the_results": {"notes": ["The rest of the states lies in shells that aren't named, such as most elements' outer s, or in no orbital, as between the atoms. At the conduction-band bottom it is so large that the named shells are a poor description."]}, "run_times": {"this_property": ["Our DFT code, r²SCAN single point with density of states (8 atoms, 486 k-points, 4,332-point k-mesh for the density of states): 20 s on 16 vCPUs (AMD EPYC)."]}}